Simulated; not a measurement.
{"formula": "LiFePO4", "space_group": "Pnma", "property": "relaxed structure and formation energy", "method": {"name": "r²SCAN+U (U = 2.5 eV on Fe)", "program": "dft", "known_error": "On oxides and halides with a U in our tests, it missed measured formation enthalpies by 0.03 eV per atom and volumes by 1% on average. Its competing phases and elements may have used any of our builds. Put on one zero, their energies agreed within 0.13 meV per atom in nine of ten, but about one magnetic run in fifty ended in another state."}, "notes": ["A learned potential took the relaxation's first steps, and DFT finished it. No distortion of lower symmetry was looked for, except any that an order of spins or orbitals brings, so the crystal may be unstable against one.", "The hull is built from a list of measured and predicted phases of these elements, in the same method. Most of those were relaxed by a learned potential and then loosely by DFT, which in a few left the potential's cell as it was.", "The energies of the metals with a U, and of O₂, F₂ and Cl₂, each have a shift that is fitted to measured formation enthalpies.", "A label such as O1 counts that element's sites, in the structure's order.", "The formation energy is relative to bcc Li, Fe's fitted energy, black P (measured enthalpies usually start from red P or else from white P, which lies higher) and O₂'s fitted energy.", "In our tests on oxides, the gap in r²SCAN with a U missed measured ones by 0.5 eV on average, and was about as often too wide as too narrow.", "r²SCAN+U can choose the wrong magnetic order, or give one to a crystal that really has none."], "caution": "Some of these results are doubtful; see the notes after them.", "values": {"formation_energy_eV_per_atom": -2.363, "energy_above_hull_meV_per_atom": 0, "band_gap_eV": 3.43, "gap_is_direct": false, "least_direct_gap_eV": 3.46, "density_g_per_cm3": 3.6, "volume_Å3_per_atom": 10.38, "magnetic_order": "antiferromagnetic", "kind_of_order_is_decided_in_this_method": true, "net_moment_μB_per_formula_unit": 0.0, "dimensions_of_bonding": 3, "is_polar": false, "nearest_neighbours_Å": {"P–O": 1.52, "Fe–O": 2.06, "Li–O": 2.08}, "neighbours": {"Li": "6 O (2 at 2.08, 2 at 2.16 and 2 at 2.18 Å) [LiO₆ octahedron, angles 71 to 109°]", "Fe": "6 O at 2.06 to 2.26 Å [FeO₆ octahedron, angles 66 to 120°]", "P": "4 O (1 at 1.52, 1 at 1.54 and 2 at 1.56 Å)", "O1": "1 P at 1.54 Å, 2 Li at 2.08 Å and 1 Fe at 2.12 Å", "O2": "1 P at 1.52 Å, 2 Li at 2.16 Å and 1 Fe at 2.21 Å", "O3": "1 P at 1.56 Å, 2 Fe at 2.06 and 2.26 Å and 1 Li at 2.18 Å"}, "shortest_distances_of_other_pairs_Å": {"Li–Li": 3.0, "Li–Fe": 3.27, "Fe–Fe": 3.87}, "lowest_mixture_of_other_formulas": [{"formula": "Fe3(PO4)2", "space_group": "P2_1/c", "share_of_atoms": 0.619, "formation_energy_eV_per_atom": -2.156, "structure_is_from": "the Materials Project"}, {"formula": "Li3PO4", "space_group": "Pmn2_1", "share_of_atoms": 0.381, "formation_energy_eV_per_atom": -2.662, "structure_is_from": "the Materials Project"}], "energy_above_that_mixture_meV_per_atom": -14}, "measured": ["Measured at 293 K: a = 10.336 Å, b = 6.006 Å and c = 4.693 Å (Janssen et al., Chemistry of Materials, 2013; COD 4001845). The relaxed volume is 0.2% smaller. In the measured cell, the relaxed fractional coordinates put every atom within 0.03 Å of its measured place.", "The measured enthalpy of formation is −2.393 eV per atom, by high-temperature drop calorimetry, taken here to be of the form with space group Pnma (quoted by Loos, thesis, 2015). Measured enthalpies take phosphorus as white or red, and white lies well above the black form that is calculated.", "The measured magnetic order is antiferromagnetic, at 10 K, by neutron diffraction, on a single crystal (Li et al., arXiv:cond-mat/0508480, 2005).", "The measured ordered moment of its Fe atoms is 4.09 μB (quoted by Yiu et al., arXiv:1608.05761, 2016).", "The measured Néel temperature is 50 K, from magnetic susceptibility and thermal expansion, on a single crystal (Werner et al., arXiv:1903.05169, 2019).", "The measured direction of the moments is along the 6.01 Å axis, with a slight tilt away from it, at 10 K, by neutron diffraction, on a single crystal (Li et al., arXiv:cond-mat/0508480, 2005).", "The measured Weiss temperature is −78 ± 15 K, a mean over directions, from the magnetic susceptibility, on a single crystal (Neef et al., arXiv:1702.01138, 2017).", "The measured bulk modulus is 99 GPa, with its pressure derivative fixed at 4, at 300 K, by high-pressure x-ray diffraction, on a powder (Núñez Valdez et al., arXiv:1801.02953, 2018).", "The measured melting point is 1223 K, by two-colour pyrometry (Neef et al., arXiv:1702.01138, 2017).", "Another published value of the melting point is 1249 K (quoted by Loos, thesis, 2015).", "The measured standard entropy is 18.71 J/(K·mol of atoms), at 298 K, from the measured heat capacity (Loos, thesis, 2015).", "The measured asymmetry of the field gradient of its Fe atoms is 0.77, at 4.2 K, by Mössbauer spectroscopy, on a powder (Kmječ et al., Condensed Matter, 2019).", "The measured hyperfine field of its Fe atoms is 12.4 T, at 4.2 K, by Mössbauer spectroscopy, on a powder (Kmječ et al., Condensed Matter, 2019).", "The measured isomer shift of its Fe atoms is 1.232 mm/s, against α-iron, at room temperature, by Mössbauer spectroscopy, on a powder (Halankar et al., RSC Advances, 2018).", "The measured quadrupole splitting of its Fe atoms is 2.964 mm/s, at room temperature, by Mössbauer spectroscopy, on a powder (Halankar et al., RSC Advances, 2018).", "The measured voltage against the metal of its Li atoms is about 3.45 V, from LiFePO₄ to FePO₄, at 25 °C, by galvanostatic cycling, on a composite electrode (Marangon et al., Energy & Fuels, 2021).", "A measured enthalpy of formation is usually for about 298 K, and from the elements in their standard states. It includes zero-point motion and the heat that the compound and its elements take up from 0 K, which a calculated formation energy leaves out.", "A real order can be non-collinear, or repeat over a longer distance than any of the few arrangements that are calculated.", "An ordered moment that is measured by neutrons includes the orbital part, and in an antiferromagnet is lowered by zero-point fluctuations of the spins, while a calculated one is the spin within a sphere.", "Measured: density 3.595 g/cm³ (triphylite, X-ray cell).", "Measured: density 3.45 g/cm³ (triphylite).", "Measured: density 3.6 g/cm³ (olivine, theoretical (X-ray) density).", "Measured: formation enthalpy -1616 kJ/mol (triphylite, 298 K).", "Measured: formation enthalpy -1616 kJ/mol (high-temperature drop calorimetry).", "Measured: formation enthalpy -1616 kJ/mol, or -2.393 eV/atom (triphylite, 298 K).", "Measured: saturation moment per atom 0.6286 μB (orthorhombic olivine, single crystal, in a saturating field, 5 K, pulsed-field magnetization).", "Measured: volume 10.39 Å³/atom (293 K, diffraction).", "Measured: volume 10.41 Å³/atom (293 K, diffraction)."], "structure": {"cell": {"a": 10.318, "b": 6.01, "c": 4.688}, "sites": [["Li", "4a", 0, 0, 0], ["Fe", "4c", 0.2186, 0.25, 0.4717], ["P", "4c", 0.4063, 0.25, 0.9169], ["O", "4c", 0.044, 0.25, 0.7102], ["O", "4c", 0.4051, 0.25, 0.2419], ["O", "8d", 0.1651, 0.5462, 0.2844]], "relaxed_in": "r²SCAN+U (U = 2.5 eV on Fe)", "before_relaxation": {"source": "a measured one from the Crystallography Open Database", "space_group": "Pnma", "cell": {"a": 10.336, "b": 6.006, "c": 4.693}, "sites": [["Li", "4a", 0, 0, 0], ["Fe", "4c", 0.2178, 0.25, 0.4749], ["P", "4c", 0.4051, 0.25, 0.9184], ["O", "4c", 0.0426, 0.25, 0.7055], ["O", "4c", 0.4029, 0.25, 0.2431], ["O", "8d", 0.1657, 0.5468, 0.285]]}}, "notes_on_the_results": {"notes": ["Through its 6 O, Li shares edges with 2 Li, 2 Fe and 2 P, and corners with 4 Fe and 2 P. Through its 6 O, Fe shares edges with 2 Li and 1 P, and corners with 4 Li, 4 Fe (Fe–O–Fe 127°) and 4 P. Through its 4 O, P shares edges with 2 Li and 1 Fe, and corners with 2 Li and 4 Fe.", "Another structure of this formula, a measured one (COD 7222395) in space group Cmcm, lies 12 meV per atom above the crystal.", "The relaxed crystal is itself among the listed phases, one from the Materials Project, and the Materials Project or the COD lists a sample in its space group.", "Occupations of the d shells' natural orbitals, out of 1 for each spin, with U = 2.5 eV on Fe: Fe, majority 1.00 × 3, 0.99 × 2 and minority 0.99, 0.09 × 2, 0.04, 0.03.", "The electrons with a U may settle in several states, and this is the lowest that a search found in this cell.", "The band gap is indirect, from the zone-boundary point k = (0, 0.5, 0.5) to Γ. The least direct gap lies at Γ. Here k is in the reciprocal axes of the conventional cell."]}, "run_times": {"relaxation_and_ground_state": ["The learned potential PET-OMat, first guess at the structure, which DFT may not use (28 atoms): 9 s on 4 vCPUs (Intel Xeon).", "r²SCAN+U single point, 12 runs (spin-polarised): from 7 s (28 atoms, 36 k-points) to 50 s (28 atoms, 120 k-points) on 16 vCPUs, summing to 3.6 min.", "r²SCAN+U single point, 10 runs (28 atoms): from 12 s (16 k-points, spin-polarised, light settings) to 2.8 min (120 k-points, spin-polarised) on 4 vCPUs, summing to 6.5 min.", "r²SCAN+U search for the lowest filling of the orbitals, 2 runs (28 atoms, 12 k-points, spin-polarised, light settings): 29 to 80 s each on 4 vCPUs (Intel Xeon 6975P-C).", "r²SCAN+U relaxation (28 atoms, 36 k-points, spin-polarised, 6 steps): 22 s on 4 vCPUs (AMD EPYC 9R05).", "r²SCAN+U single point with band energies (28 atoms, 120 k-points, bands at 72 k-points, spin-polarised): 2.0 min on 4 vCPUs (AMD EPYC 9R45).", "r²SCAN+U single point with band energies (28 atoms, 120 k-points, bands at 15 k-points, spin-polarised): 23 s on 16 vCPUs (AMD EPYC).", "Together these used 1.8 vCPU-hours."]}}